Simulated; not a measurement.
{"subject": "A step of wet etching: the Si–C bond of SiF₃–CH₂NH₂, attacked in water by HF₂⁻, with 3 further water molecules", "context": "The cluster is a free molecule that stands for one site of a low-k film, as made or after a plasma, with no lattice to hold it. The etchant is met in buffered and dilute HF. Clusters and etchants are crossed systematically, so this needn't be a workable etch, and one step's rate isn't a film's etch rate.", "cluster_smiles": "N[CH2:2][Si:1](F)(F)F", "etchant_smiles": "[F-:3].F", "numbered_atoms": "1 is the centre, 2 leaves it, and 3 or an atom like it attacks. Protons on N, O, S and halogens are free to move, so the names are of the starting forms.", "total_charge": -1, "method": {"search": "A learned potential (OrbMol-v2), with a correction for the solvent that we fitted to DFT, searched at random for the complexes, intermediates and saddles, with protons passing directly or by way of the other molecules. It kept only paths on which the named etchant breaks the named bond, though a water may bind the centre too, and which leave the cluster's other bonds whole. So an attack by another of the molecules, on another bond or on a capping group may be faster. Most of that search ran on a quicker network that we taught to copy the potential, which then refined the lowest. All structures are closed shells, so no path by way of radicals, or of the solid's own electrons and holes, was searched.", "structures_and_vibrations": "B3LYP-D4 in PySCF, in a C-PCM continuum of water with SMD's radii (but at least 2 Å for metals), then converged the lowest candidates, followed each saddle downhill to both its ends by relaxations in short steps, and gave the vibrations, by differences of its forces. Its basis is def2-SVP on H to F, and def2-TZVP on heavier atoms without the main groups' f functions, with diffuse functions on N, chalcogens and halogens. Every structure, vibration and energy here is from DFT or beyond. ", "energies": "Final energies are single points by PySCF, in the def2-TZVPD basis with density fitting, in SMD's continuum of water at 25 °C, with SMD18's radii for Br and I and at least 2 Å for each metal. Elements past Kr have def2's scalar-relativistic core potentials, and there is no other relativity, no spin–orbit coupling and no counterpoise correction. The second continuum is C-PCM, with 1.2 times the van der Waals radii (1.32 Å for H, and at least 2.4 Å for metals) and no surface tensions. The values in a vacuum are on the same structures. There most ions with two or more negative charges don't bind their last electrons, which only the basis holds in. CCSD(T) is a composite estimate of its basis limit in a vacuum, with ωB97M-V's solvation energy added: Hartree–Fock in quadruple zeta, MP2's correlation extrapolated from triple and quadruple zeta (both by PySCF), and Psi4's DLPNO-CCSD(T) less its local MP2 in triple zeta, with its normal cut-offs, but for a tight one on pairs and looser ones on triples. The bases are jun-cc-pV(n+d)Z for H, B to F and Al to Cl, cc-pwCVnZ for the d block, and aug-cc-pwCVnZ less its highest diffuse shell for the heavier p block, with core potentials from Cu on. The d block's outer cores and the heavier p block's d shells are correlated, and other cores are frozen. On 14 small reactions of ours, the local approximation was 0.014 eV (0.6% of their mean size) from canonical CCSD(T) on average, and at most 0.04 eV (3%), and bound every complex a little too weakly.", "charges_and_bond_orders": "Charges, Wiberg's bond orders (both in intrinsic atomic orbitals) and frontier levels are ωB97M-V's in SMD. Atoms are numbered by their lines in that point's own structure, and angles are in degrees.", "free_energies": "A free energy adds to each method's energy the zero-point and thermal terms of a rigid rotor and harmonic oscillator, with Grimme's free-rotor entropy for soft modes, at 1 mol/L. Each state is the lowest arrangement that was found for it, with no symmetry number or entropy of conformers, so values are for one bond. Changes of conformer and of hydrogen bonds, the moves of protons away from an intermediate's centre or within the reactants' and products' complexes, and a metal's uptake of water are all taken to be fast.", "barriers_and_rates": "The barrier is the largest rise in free energy along the path, from the separate reactants, their complex, or any intermediate that is reached before that rise's top. B3LYP-D4, with estimated thermal terms, judges which minima off the path are so reached. But where such a minimum seemed deep enough to raise the barrier, and its way in lay within about 30 kJ/mol of that top, ωB97M-V at 25 °C settles it for all methods. Every method's barrier is along the path that is lowest by ωB97M-V, which needn't be its own lowest. Rates are Eyring's, with no tunnelling or recrossing. The continuum is that of pure water at 25 °C at every temperature, which is a rough stand-in for a hot or concentrated bath, and its own entropy is counted in the energy. Bringing molecules together costs a gas's entropy here, so a barrier from the separate reactants probably grows too fast with temperature, by roughly 15 kJ/mol in 100 K, and these rates give no reliable activation energy."}, "known_errors": "These calculations missed their check against measurements, in every method. On 31 measured rates of molecules in water, ωB97M-V's barriers are 13 kJ/mol (17%) off on average, which is over a hundredfold in rate. It orders 49 of 53 clearly different pairs of molecules' rates rightly, but its differences are about as far off as the measured ones are large. Against 19 etch rates of Si, Ge and their compounds, each taken as one site's barrier, it's 27 kJ/mol (30%) off, and orders only 16 of 21 clear pairs rightly, so it doesn't predict selectivities. Its 22 activation energies are 30 kJ/mol (51%) too low on average. No molecule tested an oxidation, fluoride's attack on Si, or any bond of Si or Ge but Si–O, and nothing tested HfO₂, ZrO₂, a low-k film or any III–V compound but AlN. In our own tests, three new searches in place of the one, with an earlier and less thorough way of following them up, moved 102 barriers by 4 kJ/mol (6%) on average, 13 of them by over 10, and by at most 26. Converging and vibrating the structures again in a triple-zeta basis on every atom moved 21 smaller cases' barriers by 1.2 kJ/mol (1.4%) on average, and by at most 4. The forces leave out the grid's response. Adding it, on a finer grid, moved 34 structures' free energies by 0.3 kJ/mol on average (0.4% of a typical barrier), and by at most 3.", "separate_reactants": {"about": "The zero of every level is the cluster alone at 1 mol/L, and the etchant together with its waters at 1 mol/L, each in the continuum. The etchant's waters are arranged as in a further search, for forms with fewer hydrogen bonds, whose softer vibrations lower the free energy. ", "cluster": {"centre": "Si3", "centre's_charge": 2.04, "centre's_neighbours": [{"atoms": "Si3–C2", "group": "CH₂(N), which leaves", "length_ang": 1.837, "bond_order": 0.82, "charge": -0.6}, {"atoms": "Si3–F4", "group": "F", "length_ang": 1.597, "bond_order": 0.66, "charge": -0.57, "hydrogen_bonds_accepted": 0, "angle_from_the_leaving_atom": 113}, {"atoms": "Si3–F5", "group": "F", "length_ang": 1.597, "bond_order": 0.66, "charge": -0.57, "hydrogen_bonds_accepted": 0, "angle_from_the_leaving_atom": 113}, {"atoms": "Si3–F6", "group": "F", "length_ang": 1.598, "bond_order": 0.66, "charge": -0.57, "hydrogen_bonds_accepted": 0, "angle_from_the_leaving_atom": 113}], "highest_filled_eV": -9.633, "lowest_empty_eV": 0.89}, "etchant_with_its_waters": {"molecules": "HF₂⁻ + 3 H₂O", "highest_filled_eV": -11.33, "imaginary_modes_counted_as_real_per_cm": ["52i"]}}, "mechanism": "associative: the centre takes a new group, and the bond breaks afterwards", "lowest_path_found": [{"point": "held point 1", "what": "No lower saddle was found for this part, in which Si3–F7 forms. In its place this is the structure relaxed with Si3–F7 held apart, from which DFT falls to the bonded side when it's let go.", "force_left_on_that_bond_eV_per_ang": 0.03, "free_energy_at_25_C_kJ_per_mol": {"ωB97M-V": 22.2, "PBE0-D3(BJ)": 17.9, "r²SCAN-D4": 9.9, "LC-ωPBE-D3(BJ)": 20.1, "CCSD(T)": 25.8, "ωB97M-V in C-PCM": 32.7}, "energy_without_thermal_terms_by_ωB97M-V_kJ_per_mol": -49.8, "centre": "Si3", "centre's_charge": 2.03, "centre's_neighbours": [{"atoms": "Si3–C2", "group": "CH₂(N), which leaves", "length_ang": 1.852, "bond_order": 0.8, "charge": -0.61}, {"atoms": "Si3–F4", "group": "F", "length_ang": 1.589, "bond_order": 0.67, "charge": -0.56, "hydrogen_bonds_accepted": 0, "angle_from_the_leaving_atom": 115}, {"atoms": "Si3–F5", "group": "F", "length_ang": 1.593, "bond_order": 0.66, "charge": -0.57, "hydrogen_bonds_accepted": 0, "angle_from_the_leaving_atom": 109}, {"atoms": "Si3–F6", "group": "F", "length_ang": 1.591, "bond_order": 0.66, "charge": -0.56, "hydrogen_bonds_accepted": 0, "angle_from_the_leaving_atom": 114}, {"atoms": "Si3–F7", "group": "F", "length_ang": 3.279, "bond_order": 0, "charge": -0.71, "hydrogen_bonds_accepted": 3, "angle_from_the_leaving_atom": 74}], "other_imaginary_modes_counted_as_real_per_cm": ["26i", "12i"]}, {"point": "intermediate 1", "what": "an adduct", "molecules": "SiCH₅NF₄ + F⁻ + 3 H₂O", "free_energy_at_25_C_kJ_per_mol": {"ωB97M-V": -57.7, "PBE0-D3(BJ)": -54.6, "r²SCAN-D4": -65.4, "LC-ωPBE-D3(BJ)": -56.5, "CCSD(T)": -55.1, "ωB97M-V in C-PCM": -48.2}, "energy_without_thermal_terms_by_ωB97M-V_kJ_per_mol": -139.3, "centre": "Si3", "centre's_charge": 1.97, "centre's_neighbours": [{"atoms": "Si3–C2", "group": "CH₂(N), which leaves", "length_ang": 1.89, "bond_order": 0.72, "charge": -0.6}, {"atoms": "Si3–F4", "group": "F", "length_ang": 1.72, "bond_order": 0.49, "charge": -0.63, "hydrogen_bonds_accepted": 1, "angle_from_the_leaving_atom": 93}, {"atoms": "Si3–F5", "group": "F", "length_ang": 1.645, "bond_order": 0.59, "charge": -0.59, "hydrogen_bonds_accepted": 1, "angle_from_the_leaving_atom": 121}, {"atoms": "Si3–F6", "group": "F", "length_ang": 1.639, "bond_order": 0.61, "charge": -0.6, "hydrogen_bonds_accepted": 0, "angle_from_the_leaving_atom": 122}, {"atoms": "Si3–F8", "group": "F", "length_ang": 1.694, "bond_order": 0.51, "charge": -0.65, "hydrogen_bonds_accepted": 0, "angle_from_the_leaving_atom": 90}]}, {"point": "saddle 1", "what": "Between the two ends of its descents, Si3–F8 forms.", "unstable_mode_per_cm": "73i", "that_mode_mostly_changes": ["Si3–F8"], "free_energy_at_25_C_kJ_per_mol": {"ωB97M-V": -32.2, "PBE0-D3(BJ)": -24.1, "r²SCAN-D4": -40.2, "LC-ωPBE-D3(BJ)": -28.1, "CCSD(T)": -25.3, "ωB97M-V in C-PCM": -25.3}, "energy_without_thermal_terms_by_ωB97M-V_kJ_per_mol": -115.7, "centre": "Si3", "centre's_charge": 1.95, "centre's_neighbours": [{"atoms": "Si3–C2", "group": "CH₂(N), which leaves", "length_ang": 1.908, "bond_order": 0.7, "charge": -0.58}, {"atoms": "Si3–F4", "group": "F", "length_ang": 1.656, "bond_order": 0.59, "charge": -0.6, "hydrogen_bonds_accepted": 0, "angle_from_the_leaving_atom": 149}, {"atoms": "Si3–F5", "group": "F", "length_ang": 1.7, "bond_order": 0.51, "charge": -0.65, "hydrogen_bonds_accepted": 0, "angle_from_the_leaving_atom": 92}, {"atoms": "Si3–F6", "group": "F", "length_ang": 1.698, "bond_order": 0.51, "charge": -0.65, "hydrogen_bonds_accepted": 0, "angle_from_the_leaving_atom": 87}, {"atoms": "Si3–F7", "group": "F", "length_ang": 1.646, "bond_order": 0.57, "charge": -0.62, "hydrogen_bonds_accepted": 0, "angle_from_the_leaving_atom": 107}, {"atoms": "Si3–F8", "group": "F", "length_ang": 2.862, "bond_order": 0.06, "charge": -0.66, "hydrogen_bonds_accepted": 3, "angle_from_the_leaving_atom": 76}]}, {"point": "intermediate 2", "what": "an adduct", "molecules": "SiCH₅NF₅⁻ + 3 H₂O", "free_energy_at_25_C_kJ_per_mol": {"ωB97M-V": -72.8, "PBE0-D3(BJ)": -58.9, "r²SCAN-D4": -76.9, "LC-ωPBE-D3(BJ)": -63.9, "CCSD(T)": -65.2, "ωB97M-V in C-PCM": -70.2}, "energy_without_thermal_terms_by_ωB97M-V_kJ_per_mol": -169.5, "centre": "Si3", "centre's_charge": 1.91, "centre's_neighbours": [{"atoms": "Si3–C2", "group": "CH₂(N), which leaves", "length_ang": 1.951, "bond_order": 0.64, "charge": -0.58}, {"atoms": "Si3–F4", "group": "F", "length_ang": 1.708, "bond_order": 0.52, "charge": -0.65, "hydrogen_bonds_accepted": 0, "angle_from_the_leaving_atom": 179}, {"atoms": "Si3–F5", "group": "F", "length_ang": 1.715, "bond_order": 0.49, "charge": -0.66, "hydrogen_bonds_accepted": 0, "angle_from_the_leaving_atom": 89}, {"atoms": "Si3–F6", "group": "F", "length_ang": 1.747, "bond_order": 0.46, "charge": -0.64, "hydrogen_bonds_accepted": 1, "angle_from_the_leaving_atom": 93}, {"atoms": "Si3–F7", "group": "F", "length_ang": 1.753, "bond_order": 0.45, "charge": -0.63, "hydrogen_bonds_accepted": 1, "angle_from_the_leaving_atom": 91}, {"atoms": "Si3–F8", "group": "F", "length_ang": 1.749, "bond_order": 0.46, "charge": -0.63, "hydrogen_bonds_accepted": 1, "angle_from_the_leaving_atom": 92}]}, {"point": "saddle 2", "what": "Between the two ends of its descents, Si3–C2 breaks, H13 moves from N1 to O9, H17 moves from O9 to O10 and H20 moves from O10 to C2.", "unstable_mode_per_cm": "871i", "that_mode_mostly_changes": ["C2–H20", "O10–H20"], "free_energy_at_25_C_kJ_per_mol": {"ωB97M-V": 49.6, "PBE0-D3(BJ)": 58.2, "r²SCAN-D4": 31.7, "LC-ωPBE-D3(BJ)": 66.2, "CCSD(T)": 57.7, "ωB97M-V in C-PCM": 51.7}, "energy_without_thermal_terms_by_ωB97M-V_kJ_per_mol": -31.2, "centre": "Si3", "centre's_charge": 2.05, "centre's_neighbours": [{"atoms": "Si3–C2", "group": "CH₂(N), which leaves", "length_ang": 2.851, "bond_order": 0.12, "charge": -0.61}, {"atoms": "Si3–F4", "group": "F", "length_ang": 1.666, "bond_order": 0.55, "charge": -0.63, "hydrogen_bonds_accepted": 0, "angle_from_the_leaving_atom": 80}, {"atoms": "Si3–F5", "group": "F", "length_ang": 1.668, "bond_order": 0.55, "charge": -0.61, "hydrogen_bonds_accepted": 1, "angle_from_the_leaving_atom": 74}, {"atoms": "Si3–F6", "group": "F", "length_ang": 1.637, "bond_order": 0.58, "charge": -0.61, "hydrogen_bonds_accepted": 0, "angle_from_the_leaving_atom": 173}, {"atoms": "Si3–F7", "group": "F", "length_ang": 1.655, "bond_order": 0.57, "charge": -0.62, "hydrogen_bonds_accepted": 0, "angle_from_the_leaving_atom": 86}, {"atoms": "Si3–F8", "group": "F", "length_ang": 1.683, "bond_order": 0.53, "charge": -0.6, "hydrogen_bonds_accepted": 1, "angle_from_the_leaving_atom": 87}], "other_changing_bonds": [{"atoms": "C2–H20", "length_ang": 1.52, "bond_order": 0.36}, {"atoms": "O10–H20", "length_ang": 1.147, "bond_order": 0.51}]}, {"point": "the products' complex", "molecules": "SiHOF₅²⁻ + CH₆N⁺ + 2 H₂O", "free_energy_at_25_C_kJ_per_mol": {"ωB97M-V": -171.0, "PBE0-D3(BJ)": -155.3, "r²SCAN-D4": -177.9, "LC-ωPBE-D3(BJ)": -161.5, "CCSD(T)": -164.5, "ωB97M-V in C-PCM": -173.0}, "energy_without_thermal_terms_by_ωB97M-V_kJ_per_mol": -262.8, "centre": "Si3", "centre's_charge": 1.98, "centre's_neighbours": [{"atoms": "Si3–C2", "group": "CH₃(N), which leaves", "length_ang": 5.152, "bond_order": 0, "charge": -0.32}, {"atoms": "Si3–F4", "group": "F", "length_ang": 1.709, "bond_order": 0.5, "charge": -0.66, "hydrogen_bonds_accepted": 0}, {"atoms": "Si3–F5", "group": "F", "length_ang": 1.71, "bond_order": 0.51, "charge": -0.66, "hydrogen_bonds_accepted": 0}, {"atoms": "Si3–F6", "group": "F", "length_ang": 1.747, "bond_order": 0.46, "charge": -0.64, "hydrogen_bonds_accepted": 1}, {"atoms": "Si3–F7", "group": "F", "length_ang": 1.711, "bond_order": 0.5, "charge": -0.67, "hydrogen_bonds_accepted": 0}, {"atoms": "Si3–F8", "group": "F", "length_ang": 1.728, "bond_order": 0.47, "charge": -0.62, "hydrogen_bonds_accepted": 1}, {"atoms": "Si3–O9", "group": "OH", "length_ang": 1.759, "bond_order": 0.56, "charge": -0.91, "hydrogen_bonds_accepted": 1}]}], "barrier": {"at_25_C_kJ_per_mol": {"ωB97M-V": 122.4, "PBE0-D3(BJ)": 117.1, "r²SCAN-D4": 108.6, "LC-ωPBE-D3(BJ)": 130.1, "CCSD(T)": 122.9, "ωB97M-V in C-PCM": 122.0}, "range_over_the_methods_kJ_per_mol": 21.5, "that_range_as_percent_of_ωB97M-V's_barrier": 18, "by_ωB97M-V_it_runs": "from intermediate 2 to saddle 2", "its_parts_by_ωB97M-V_kJ_per_mol": {"energy_in_a_vacuum": 97.7, "the_continuum": 40.6, "zero_point_energy": -15.0, "thermal_enthalpy": -0.7, "minus_T_times_entropy": -0.1}, "the_same_rise_by_the_structures'_B3LYP-D4_kJ_per_mol": 131.8}, "rates": [{"celsius": 25, "barrier_by_ωB97M-V_kJ_per_mol": 122.4, "log10_of_the_rate_per_second_with_1_mol_per_L_of_etchant": {"ωB97M-V": -8.7, "PBE0-D3(BJ)": -7.7, "r²SCAN-D4": -6.2, "LC-ωPBE-D3(BJ)": -10.0, "CCSD(T)": -8.7, "ωB97M-V in C-PCM": -8.6}, "log10_of_the_dilute_rate_constant_from_the_separate_reactants_by_ωB97M-V_L_per_mol_s": 4.1}, {"celsius": 80, "barrier_by_ωB97M-V_kJ_per_mol": 122.5, "log10_of_the_rate_per_second_with_1_mol_per_L_of_etchant": {"ωB97M-V": -5.3, "PBE0-D3(BJ)": -4.5, "r²SCAN-D4": -3.2, "LC-ωPBE-D3(BJ)": -6.4, "CCSD(T)": -5.3, "ωB97M-V in C-PCM": -5.2}}], "no_reactants'_complex": "By ωB97M-V at 25 °C, the lowest that was found lies above both the separate reactants and a saddle or held point that leads on from it, so it's left out, and the path starts from the separate reactants.", "other_minima": [{"point": "intermediate 3", "what": "an adduct", "molecules": "SiCH₆NOF₃ + HF₂⁻ + 2 H₂O", "free_energy_at_25_C_kJ_per_mol": {"ωB97M-V": -42.4, "PBE0-D3(BJ)": -41.2, "r²SCAN-D4": -52.3, "LC-ωPBE-D3(BJ)": -42.8, "CCSD(T)": -34.4, "ωB97M-V in C-PCM": -42.5}, "energy_without_thermal_terms_by_ωB97M-V_kJ_per_mol": -131.4, "centre": "Si3", "centre's_charge": 1.92, "centre's_neighbours": [{"atoms": "Si3–C2", "group": "CH₂(N), which leaves", "length_ang": 1.898, "bond_order": 0.7, "charge": -0.6}, {"atoms": "Si3–F4", "group": "F", "length_ang": 1.651, "bond_order": 0.59, "charge": -0.61, "hydrogen_bonds_accepted": 0, "angle_from_the_leaving_atom": 120}, {"atoms": "Si3–F5", "group": "F", "length_ang": 1.726, "bond_order": 0.48, "charge": -0.66, "hydrogen_bonds_accepted": 0, "angle_from_the_leaving_atom": 92}, {"atoms": "Si3–F6", "group": "F", "length_ang": 1.709, "bond_order": 0.49, "charge": -0.66, "hydrogen_bonds_accepted": 0, "angle_from_the_leaving_atom": 89}, {"atoms": "Si3–O10", "group": "OH", "length_ang": 1.671, "bond_order": 0.7, "charge": -0.89, "hydrogen_bonds_accepted": 1, "angle_from_the_leaving_atom": 121}]}], "net_reaction": {"about": "That bond's reaction with the neutral reagent, between separate molecules in the continuum with no explicit water, each at 1 mol/L but for water, which is pure. Against eight measured equilibria, ωB97M-V's net reactions are 28 kJ/mol (109%) too favourable for the four in which HF replaces a borate's OH, and 6 (47%) off on average for the rest. Against the NBS tables (Wagman et al., J. Phys. Chem. Ref. Data 11, Suppl. 2, 1982), ωB97M-V in SMD hydrates a lone HF 14 kJ/mol (43%) too weakly, and a water 4 kJ/mol (16%) too strongly, which by itself makes the side with HF too high.", "smiles": "F + NC[Si](F)(F)F >> CN + F[Si](F)(F)F", "free_energy_at_25_C_kJ_per_mol": {"ωB97M-V": -116.0, "PBE0-D3(BJ)": -110.4, "r²SCAN-D4": -124.6, "LC-ωPBE-D3(BJ)": -108.9, "CCSD(T)": -122.9, "ωB97M-V in C-PCM": -115.6}, "energy_without_thermal_terms_by_ωB97M-V_kJ_per_mol": -115.4}, "other_saddles_or_held_points": {"about": "These are the structures' own B3LYP-D4 energies, with no thermal terms, above the separate reactants. None is on the paths above.", "list": [{"between": ["intermediate 1", "an adduct"], "is_a_saddle": true, "energy_kJ_per_mol": -120.8, "changing_bonds_ang": ["Si–O 2.86"]}, {"between": ["intermediate 3", "an adduct"], "is_a_saddle": true, "energy_kJ_per_mol": -88.4, "changing_bonds_ang": ["Si–F 2.43", "F–H 1.06", "F–H 1.25"]}, {"between": ["intermediate 1", "an adduct"], "is_a_saddle": true, "energy_kJ_per_mol": -83.8, "changing_bonds_ang": ["Si–O 2.92", "F–H 1.41", "O–H 1.04"]}, {"between": ["intermediate 3", "an adduct"], "is_a_saddle": true, "energy_kJ_per_mol": -78.0, "changing_bonds_ang": ["Si–F 2.83", "F–H 1.05", "O–H 1.32"]}, {"between": ["the reactants' complex", "intermediate 3"], "is_a_saddle": true, "energy_kJ_per_mol": -62.0, "changing_bonds_ang": ["Si–O 3.15"]}, {"between": ["the products' complex", "an adduct"], "is_a_saddle": true, "energy_kJ_per_mol": -4.5, "changing_bonds_ang": ["C–Si 2.44", "C–H 1.55", "F–H 1.06"]}, {"between": ["the products' complex", "an adduct"], "is_a_saddle": true, "energy_kJ_per_mol": 23.5, "changing_bonds_ang": ["C–Si 2.83", "C–H 1.57", "O–H 1.11"]}]}, "starts_in_the_search": 7793, "series": ["SiF₃ bound to an organic group, in which what changes is the group that leaves", "SiF₃–CH₂NH₂ with each etchant"], "structures_ang": {"the separate cluster": ["N 1.135 0.124 1.022", "C -0.263 0.275 0.592", "Si -0.442 -0.166 -1.182", "F 0.353 0.814 -2.162", "F -1.962 -0.135 -1.673", "F 0.101 -1.630 -1.522", "H 1.262 0.545 1.944", "H 1.379 -0.863 1.120", "H -0.560 1.335 0.673", "H -1.003 -0.297 1.188"], "held point 1": ["N 0.360 -0.994 -0.718", "C 1.698 -0.852 -0.100", "Si 1.786 0.296 1.350", "F 0.843 1.570 1.241", "F 3.276 0.847 1.474", "F 1.483 -0.402 2.746", "F -1.277 -0.872 1.287", "F -0.383 1.177 -1.942", "O -2.266 1.255 -0.028", "O -1.504 -0.328 3.813", "O -1.370 0.812 -4.311", "H 0.342 -1.797 -1.355", "H -0.383 -1.116 0.031", "H 2.051 -1.837 0.244", "H 2.415 -0.500 -0.858", "H 0.087 -0.120 -1.275", "H -1.955 0.488 0.511", "H -1.608 1.300 -0.762", "H -1.398 -0.540 2.844", "H -0.598 -0.245 4.143", "H -0.629 0.900 -4.927", "H -0.970 0.958 -3.407"], "intermediate 1": ["N -0.308 0.268 -1.478", "C 1.008 -0.426 -1.400", "Si 1.062 -2.070 -0.471", "F -0.653 -2.187 -0.408", "F 1.096 -2.119 1.173", "F 1.087 -3.512 -1.248", "F -0.963 1.306 0.863", "F 2.755 -2.029 -0.510", "O 1.133 0.596 2.324", "O -2.352 -0.893 1.433", "O -1.283 3.867 0.389", "H -0.277 1.050 -2.143", "H -1.054 -0.366 -1.786", "H 1.724 0.275 -0.949", "H 1.356 -0.614 -2.428", "H -1.843 -1.496 0.862", "H 0.352 0.878 1.784", "H 1.220 -0.351 2.133", "H -0.596 0.672 -0.538", "H -1.902 -0.027 1.283", "H -0.415 4.272 0.528", "H -1.147 2.904 0.586"], "saddle 1": ["N 0.181 2.294 -0.005", "C -0.785 1.368 -0.670", "Si -0.037 -0.015 -1.750", "F 0.518 -1.569 -1.889", "F 1.547 0.453 -1.348", "F -1.613 -0.624 -1.925", "F 0.056 0.560 -3.289", "F 0.002 -1.125 0.888", "O -2.530 -1.447 1.342", "O 1.320 0.739 2.018", "O 1.492 -3.183 0.356", "H 0.863 2.679 -0.667", "H 0.717 1.798 0.750", "H -1.425 0.952 0.116", "H -1.425 1.978 -1.325", "H 2.264 0.554 1.907", "H -2.606 -1.592 2.296", "H -1.554 -1.321 1.181", "H -0.300 3.089 0.434", "H 0.844 -0.050 1.617", "H 0.915 -2.400 0.574", "H 1.557 -3.136 -0.610"], "intermediate 2": ["N -1.441 -0.152 -0.319", "C -0.677 1.012 0.245", "Si 0.987 0.593 1.172", "F 2.436 0.254 2.010", "F 1.012 2.189 1.798", "F 1.015 -1.043 0.560", "F 0.105 0.022 2.576", "F 1.957 1.099 -0.192", "O 1.447 0.928 -2.814", "O 0.491 -1.594 -2.065", "O -1.898 -1.694 2.105", "H -2.314 0.143 -0.770", "H -0.890 -0.670 -1.026", "H -1.365 1.517 0.938", "H -0.499 1.701 -0.593", "H 0.815 -0.760 -2.476", "H 1.617 1.079 -1.856", "H 0.721 1.530 -3.036", "H -1.694 -0.826 0.430", "H 0.875 -1.563 -1.165", "H -1.131 -1.160 2.412", "H -1.569 -2.605 2.066"], "saddle 2": ["N 1.298 -0.342 -1.101", "C 0.001 0.300 -1.526", "Si -1.996 -1.256 -0.213", "F -2.346 -1.628 -1.798", "F -0.646 -2.233 -0.312", "F -3.050 -2.302 0.475", "F -2.945 0.094 -0.336", "F -1.379 -0.651 1.231", "O 1.957 1.535 1.057", "O -0.567 1.976 0.429", "O 1.198 -0.821 2.377", "H 1.954 -0.540 -1.867", "H 1.792 0.257 -0.417", "H 0.287 1.206 -2.089", "H -0.450 -0.376 -2.264", "H -1.079 1.551 1.133", "H 1.014 1.844 0.889", "H 2.466 2.313 1.328", "H 1.101 -1.234 -0.631", "H -0.483 1.152 -0.364", "H 0.303 -0.854 1.992", "H 1.571 0.009 2.009"], "the products' complex": ["N -1.186 -0.627 0.734", "C -2.591 -0.736 1.181", "Si 1.510 1.706 -0.760", "F 1.153 3.203 -1.502", "F 2.203 2.511 0.580", "F -0.021 1.774 0.079", "F 3.051 1.669 -1.503", "F 1.836 0.188 -0.003", "O 0.779 0.820 -2.092", "O 1.220 -1.051 2.308", "O -0.502 -1.486 -1.872", "H -0.890 0.355 0.560", "H 1.573 -0.594 1.512", "H -3.247 -0.310 0.411", "H -2.841 -1.793 1.336", "H 1.656 -1.916 2.313", "H 0.367 1.415 -2.733", "H -0.514 -1.000 1.429", "H -1.012 -1.123 -0.168", "H -2.717 -0.184 2.121", "H 0.159 -2.191 -1.947", "H 0.012 -0.630 -1.983"], "intermediate 3": ["N -0.136 1.757 1.314", "C 1.051 0.873 1.114", "Si 0.729 -0.986 1.321", "F 1.200 -1.770 2.696", "F -0.793 -0.691 2.080", "F 2.273 -1.305 0.660", "F -1.993 1.062 -0.530", "F -2.573 -1.173 -0.498", "O 0.986 -1.360 -2.413", "O 0.017 -1.871 0.096", "O -0.098 1.238 -2.492", "H 0.107 2.749 1.207", "H -0.895 1.535 0.623", "H 1.431 1.067 0.102", "H 1.833 1.194 1.819", "H -0.795 1.191 -1.803", "H 0.529 -1.949 -3.032", "H 0.651 -1.619 -1.519", "H -0.955 -1.770 0.020", "H -2.326 -0.144 -0.512", "H -0.538 1.636 2.250", "H 0.293 0.337 -2.502"]}, "run_times": ["search by a learned potential (OrbMol-v2) plus a model of solvation, 2 runs (12 to 22 atoms): 333 to 1,133 s each on 16 vCPUs (AMD EPYC).", "convergence of saddles, with the descents to their ends, by B3LYP-D4 in C-PCM water, in PySCF, 9 runs (22 atoms): 280 to 991 s each on 8 vCPUs (AMD EPYC, Intel Xeon).", "relaxation of the lowest candidates by B3LYP-D4 in C-PCM water, in PySCF, 5 runs (22 atoms): 261 to 651 s each on 8 vCPUs (AMD EPYC, Intel Xeon).", "vibrations by B3LYP-D4 in C-PCM water, in PySCF, 8 runs (22 atoms): 360 to 639 s each on 16 vCPUs (AMD EPYC, Intel Xeon).", "def2-TZVPD single points in PySCF, in four functionals in SMD water, and in ωB97M-V also in C-PCM and a vacuum, 15 runs (2 to 22 atoms): 11 to 831 s each on 4 vCPUs (AMD EPYC, Intel Xeon).", "search by a learned potential (OrbMol-v2) plus a model of solvation, 4 runs (2 to 10 atoms): 11 to 43 s each on 4 vCPUs (AMD EPYC, Intel Xeon).", "relaxation of the lowest candidates by B3LYP-D4 in C-PCM water, in PySCF, 5 runs (2 to 12 atoms): 12 to 105 s each on 4 vCPUs (AMD EPYC, Intel Xeon).", "vibrations by B3LYP-D4 in C-PCM water, in PySCF, 5 runs (2 to 12 atoms): 7 to 189 s each on 4 vCPUs (AMD EPYC)."]}